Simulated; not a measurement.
{"formula": "K2TeOF4", "space_group": "Cmcm", "property": "surface energy and band edges", "of": {"face": "(0 1 0)", "termination": "K, with TeF4 at 0.65 Å beneath it as cut"}, "method": {"name": "r²SCAN on a slab, with HSE06 for the band edges that are marked so", "program": "dft", "known_error": "In our tests on ten faces, ionisation energies were on average 0.4 eV off in HSE06 and 0.8 in r²SCAN, and up to 1.1 and 1.7 too low (MgO), and seven faces' affinities 0.3 and 0.4 eV off on average, and up to 0.9 and 1.2; the surface energy is untested."}, "notes": ["The cut breaks 19.3 K–F (3.18 Å) bonds per nm², for the two new faces together.", "The slab is bare and stoichiometric. A learned potential (PET-OMat) chose its cut and starting positions, from which r²SCAN relaxed it, with its middle held. A reconstruction may have been missed.", "The values leave out spin–orbit coupling.", "The remaining notes are on the crystal's structure and ground state.", "The gap of a halide in r²SCAN is typically 25 to 35% too narrow, by our tests."], "caution": "Some of these results are doubtful; see the notes after them.", "values": {"surface_energy_J_per_m2": null, "ionisation_energy_eV": 5.83, "electron_affinity_eV": 0.36, "ionisation_energy_hse06_eV": 6.54, "electron_affinity_hse06_eV": 0.08, "tensile_surface_stress_averaged_over_directions_N_per_m": 0.0, "outer_atoms_move_out_from_slab_middle_A": {"K": -0.17}}, "structure": {"cell": {"a": 6.257, "b": 13.48, "c": 6.638}, "sites": [["K", "4c", 0, 0.0616, 0.25], ["K", "4c", 0, 0.7463, 0.25], ["Te", "4c", 0, 0.3943, 0.25], ["O", "4c", 0, 0.2612, 0.25], ["F", "16h", 0.2401, 0.3892, 0.0346]], "relaxed_in": "r²SCAN", "starting_structure": "a calculated one from the Materials Project", "slab": {"atoms": 48, "thickness_A": 20.2, "surface_cell": {"a": 6.26, "b": 6.64, "gamma": 90.0}}}, "ground_state": {"method": "r²SCAN", "program": "dft", "energy_above_hull_meV_per_atom": 9, "magnetic_order": "none"}, "notes_on_the_results": {"notes": ["Relaxed in a learned potential, the crystal would itself distort in this face's cell. That may have lowered the surface energy by up to 0.10 J/m², so it isn't given as a value. The slab's free planes may have distorted too, so its other values are less sure.", "The face is weakly bound and r²SCAN lacks long-range dispersion forces, so its surface energy may be too low."]}, "run_times": {"this_property": ["The learned potential PET-OMat, first guess at the structure, which DFT may not use (16 atoms): 8 s on 4 vCPUs (Intel Xeon).", "The learned potential PET-OMat, screening and relaxations of candidate slabs, 3 runs (at most 128 atoms): from 1.8 min (1 face) to 15 min (13 faces) on 16 vCPUs (AMD EPYC), summing to 22 min.", "r²SCAN relaxation in a fixed cell, 6 runs (9 k-points, cell with vacuum): from 17 s (32 atoms, 7 steps) to 40 s (48 atoms, 6 steps) on 16 vCPUs, summing to 2.8 min.", "r²SCAN single point, 7 runs: from 19 s (16 atoms, 4×4×4 k-mesh) to 55 s (48 atoms, 4 k-points, cell with vacuum) on 4 vCPUs (Intel Xeon), summing to 3.9 min.", "r²SCAN single point, 5 runs (16 k-points, cell with vacuum): from 14 s (32 atoms) to 38 s (80 atoms) on 16 vCPUs, summing to 2.4 min.", "r²SCAN single point with band energies, 3 runs (16 k-points, cell with vacuum): from 28 s (48 atoms, bands at 13 k-points) to 62 s (80 atoms, bands at 15 k-points) on 16 vCPUs, summing to 2.3 min.", "r²SCAN single point with band energies, 2 runs (16 atoms, bands at 1 k-point): 9 s (3×3×3 k-mesh) and 11 s (36 k-points) on 4 vCPUs (Intel Xeon).", "HSE06 single point with band energies (16 atoms, 3×3×3 k-mesh, bands at 5 k-points): 17 s on 16 vCPUs (Intel Xeon).", "HSE06 single point, 3 runs (4 k-points, cell with vacuum): from 16 s (32 atoms) to 66 s (48 atoms) on 16 vCPUs, summing to 98 s.", "Together these used 8.7 vCPU-hours.", "These runs were for 3 cuts of its faces together."]}}